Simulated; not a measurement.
{"formula": "RhSn2", "space_group": "Cmce", "property": "Seebeck coefficient against doping and temperature", "of": {"carriers": "electrons"}, "method": {"name": "Boltzmann equation at a constant relaxation time, on r²SCAN's bands with spin–orbit coupling", "program": "The DFT code and BoltzTraP2 26.3.1", "known_error": "In our tests on six undoped semimetals at 300 K, it had the wrong sign in four, and missed the measured coefficients by 9 to 177 μV/K. In later tests with the DFT code on ScAs and WSi₂, whose bands overlap by over 1 eV, it had the right signs, and missed their small coefficients by up to 7 μV/K. Our only test on a doped crystal whose bands overlap by over 0.1 eV in r²SCAN was Cu₃SbSe₄, which is really a semiconductor, and there it missed measured coefficients by up to 340 μV/K."}, "notes": ["Each mass is that of one parabolic band with as many electrons and the same conductivity or Seebeck coefficient. Those are of the electrons alone, and count the undoped crystal's own among them.", "The values without an axis are for grains of all orientations side by side.", "While one sign of carrier conducts, the coefficient depends on how the relaxation time changes with energy, and not on its length. The second set of values has scattering in proportion to the density of states, which in doped crystals missed measurements by more, nearly always falling short, and sometimes had the wrong sign. Among undoped semimetals it had the measured sign in CoSi, NbP, NbAs, TaAs and ScAs, but on r²SCAN's bands not in Fe₂VAl.", "Doping only moves the Fermi level in the static crystal's bands, which is crude at 10²¹ per cm³. Phonon drag and polarons are left out, and whether the crystal can be so doped or so heated isn't calculated."], "caution": "Some of these results are doubtful; see the notes after them.", "values": {"seebeck_coefficient_microvolt_per_K": null}, "structure": {"cell": {"a": 12.292, "b": 6.325, "c": 6.328}, "sites": [["Rh", "8d", 0.118, 0, 0], ["Sn", "8e", 0.25, 0.247, 0.25], ["Sn", "8f", 0, 0.1636, 0.6634]], "relaxed_in": "r²SCAN", "starting_structure": "a calculated one from the Materials Project"}, "ground_state": {"method": "r²SCAN", "program": "dft", "energy_above_hull_meV_per_atom": 0, "magnetic_order": "none"}, "notes_on_the_results": {"notes": ["The interpolation misses further points by about 22 meV, which is more than our check allows. So the figures are only a guide, and aren't counted as this crystal's values.", "The undoped crystal's own electrons and holes change the coefficient by 10 μV/K or more up to 10²¹ per cm³ at 300 K, up to 10²¹ at 600 K and up to 10²¹ at 900 K, and the second set's often at heavier doping and lower temperature too. Those values, of which some even have their sign reversed, hang on the overlap, and on giving electrons and holes the same relaxation time.", "The bands have an overlap of 0.63 eV, against an overlap of 0.73 eV without spin–orbit coupling. A narrow gap or an overlap can change much with the method, and these results with it.", "Within 0.3 eV of their bottom, the conduction bands have minima at a point near k = (0, 0, 0.45) (2 valleys), at a point near k = (0.54, 0.37, 0) (4 valleys, 0.10 eV higher) and at a point near k = (0, 0.53, 0.13) (4 valleys, 0.26 eV higher). Here k is in the reciprocal axes of the conventional cell. Valleys with a barrier of under 15 meV between them count as one.", "BoltzTraP2 interpolated the bands from 726 k-points that symmetry leaves distinct, and misses further points in and around the overlap by about 22 meV.", "If the real crystal has a gap, even HSE06 may leave it too narrow or closed, since the structure was relaxed without one, which can move the bonds that set it.", "The undoped values hang on the overlap, and the coefficient above all on the assumption that electrons and holes have the same relaxation time. At 600 and 900 K the two sets disagree even in its sign, so the bands alone don't settle it.", "No doping that was calculated gives the coefficient the carriers' own sign, so they have no power factor."]}, "run_times": {"this_property": ["r²SCAN+SOC single point with band energies, 6 runs (12 atoms, 200 k-points): from 28 s (bands at 36 k-points) to 74 s (bands at 206 k-points) on 16 vCPUs (AMD EPYC), summing to 5.2 min.", "BoltzTraP2, band interpolation and Boltzmann transport (12 atoms, 13 bands, 726 irreducible k-points): 27 s on 4 vCPUs (AMD EPYC).", "BoltzTraP2, band interpolation and search for valleys (12 atoms, 13 bands, 726 irreducible k-points): 20 s on 4 vCPUs (AMD EPYC).", "Together these used 87 vCPU-minutes."]}}